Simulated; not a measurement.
{"property": "capture of carriers at a defect's level", "host": "zinc-blende GaSb", "formula": "GaSb", "space_group": "F-43m", "defect": "O on a site of Sb", "symbol": "O_Sb", "level": "(0/-1)", "method": "Every value is calculated by DFT, and not measured, in our plane-wave PAW DFT code. Each is under its method's name: the screened hybrid HSE06; DD-r²SCAN, which is r²SCAN with a share of 1/ε∞ = 0.072 of unscreened exact exchange; the middle-range hybrid HISS; or plain r²SCAN, whose gap is too narrow. The cell has 216 sites, on r²SCAN's lattice, with one mean-value k-point and smooth cutoffs centred on 510 eV (HSE06 and HISS) and 540 eV (DD-r²SCAN and r²SCAN). The defect's runs and the band edges take large frozen cores for Sb. Each charge's start came from a search of many sites, shapes and spins in r²SCAN and HSE06. HSE06 relaxed those starts. To find two states that a downhill path joins, one charge's structure is then given the other charge and relaxed. Each method relaxed both states at those spins, and followed each along the line through the minima, with closed shells kept unpolarised. Lower electronic states were searched for at both minima's structures, and not at the other points. The points take a looser SCF tolerance than the default, which moved a test's energy by under 0.2 meV. Where the carrier leaves its orbital on the defect, the difference of the two curves is extended as a straight line. Levels have Kumagai and Oba's correction (Phys. Rev. B 89, 195205), and count from that method's own band edges. The ions beyond the cell are added, as a second vibration that a point charge displaces, to the relaxation energies, Huang–Rhys factors, light, barriers and cross-sections. Cross-sections follow Alkauskas, Yan and Van de Walle (Phys. Rev. B 90, 075202), on each method's anharmonic curves. All take HSE06's electron–phonon coupling with the bands within 26 meV of the edge, uncorrected for the cell's charge, and a point charge's Sommerfeld factor at HSE06's harmonic mean mass. That analysis is by our own code. There is no spin–orbit coupling, dispersion term, vibrational entropy or narrowing of the gap by vibrations.", "lab_check": {"result": "This kind missed most of the marks that were set before it was compared with measurements. Only its levels passed. The figures are HSE06's, mostly for Si, Ge and GaN, and no gate oxide or silicon nitride was checked.", "levels": "Passed in HSE06 and DD-r²SCAN, and missed in the other two. 55 of 57 were found, and missed by 0.13 eV on average (10% of the gap), and by up to 0.67. DD-r²SCAN's missed by 0.13, HISS's by 0.18 and r²SCAN's by 0.28. Differences within a host missed by 0.14 eV, which is 90% of their mean size, though those over 0.2 eV had the right sign in 93% of pairs. The only three in oxides (Ga₂O₃ and ZnO) were all about 0.4 eV too shallow (34 to 71% of their depth). HSE06's gaps of GaN and AlN are 8% too narrow, and the other hybrids' 5 to 16% too wide. Oxides' gaps may be further off.", "relaxation_energies": "Missed. 20 were too large by 0.17 eV on average (53% of the measured mean), as an offset and not a factor, and the other hybrids' were larger still. In GaN about 0.07 eV of that comes from how the measured ones are defined. Changes within a host were good to 28%, and those over 0.1 eV had the right sign in 96% of pairs. Ten phonon energies were 37% too low, largely as they leave out the ions beyond the cell.", "light": "Missed. All 16 energies were too low, by 0.45 eV on average (17%; DD-r²SCAN's missed by 12% and HISS's by 11%) and by up to 1.3 in ZnO, though changes over 0.2 eV within a host all had the right sign. Ten widths in GaN were within 11% on average, but their order was unreliable.", "cross_sections": "Missed badly. 30 of 44 got a value. The 16 that release under three times their relaxation energy were off by a median factor of 10, and by up to 10⁵. The other 14 were off by a median factor of about 6,000, and by up to 10¹⁰ or more, nearly all too low, as were all 7 at attractive centres.", "barriers": "Missed. The cross-sections' own had a value for only 11, which missed by 0.02 eV on average, or as much as their size. Of the 16 classical barriers on the curves, 8 were under 0.1 eV, and the rest were 0.12 to 2.3 eV. So a high barrier or a small cross-section here doesn't show that the real capture is slow."}, "known_error": "A random sample, of 69 levels of 25 defects, was repeated in HSE06 in a cell about twice as large, at one k-point. In gaps over 2 eV the levels moved by 0.3% of the gap on average, the relaxation energies by 1.5% of their mean and the barriers by 5% of theirs. In narrower gaps those were 1.3%, 7% and 27%, the last mostly in a few cases. Cross-sections typically moved under twofold, but at worst by over 10⁵ (in Ge). By the later, fuller set of those repeats, about one in nine distances between the minima, and one in seven Huang–Rhys factors, moved by 10% or more. Searching 26 crossings in all coordinates changed their barriers by about 20% of their mean, and lowered 5 by over 0.1 eV. In a small cell, VASP's HSE06 repeated 172 sums of the two relaxation energies to 0.3% of their mean in the wider gaps, and to 0.5% in the narrower. In one more it ended in another electronic state, and was 55% higher. A barrier that rests on an extended curve is rough. Searching 47 defects again, with three times the random moves, found a state that was over 0.1 eV lower at 5 of their 154 stable charges (3%), all in oxides.", "definitions": "Q is the mass-weighted distance along the straight line from the higher charge's minimum (x = 0) to the lower's (x = 1). A charge's relaxation energy is its energy at the other's structure above its own minimum. Its phonon energy is from the cell's curvature along Q about that minimum, and its Huang–Rhys factor counts the phonons in its relaxation. A barrier on the curves is the least classical energy at which the two states meet, with the carrier at its band's edge. Tunnelling or a crossing off the line can make a real activation energy far lower, and a repulsive centre's field adds to it. Marcus's is (released − λ)²/4λ, for the mean relaxation energy λ, where the two are within twofold. A capture is inverted if it releases more than the final charge's relaxation energy. Light's energies are vertical ones, between the level and that band's edge. They're given where they lie in the gap and both charges keep the carrier on the defect, and don't show that it glows. A width is at half height, for a Gaussian. It takes one vibration along the line for all those in the cell, and so is narrower than they would give wherever soft and stiff ones both take part. A cross-section is for direct capture by many phonons alone, into one final structure, and is the coefficient over √(3kT/m), with the density-of-states mass. It leaves out capture through excited or hydrogen-like states, other vibrations, Auger capture and light, so a real one can be far larger. The carrier is taken to be in its band, though many oxides trap holes by themselves. A host's atom between the sites, with an empty site beside it, has sometimes just swung aside by about 1 Å, with its bonds whole. A small v is a vacancy.", "notes_with_values_in_HSE06_unless_they_name_another_method": ["Some of these results are doubtful; see the notes after them."], "band_gap_eV": {"HSE06": 0.76, "DD-r²SCAN": 0.71, "HISS": 1.08, "r²SCAN": 0.42}, "level_above_valence_band_eV": {"HSE06": 0.51, "DD-r²SCAN": 0.5, "HISS": 0.72, "r²SCAN": 0.33}, "distance_between_the_minima_u½Å": {"HSE06": 5.11, "DD-r²SCAN": 4.64, "HISS": 4.82, "r²SCAN": 4.6}, "longest_move_of_an_atom_Å": {"HSE06": 0.5, "DD-r²SCAN": 0.46, "HISS": 0.49, "r²SCAN": 0.45}, "part_of_each_relaxation_energy_from_ions_beyond_the_cell_eV": 0.01, "states": [{"charge": 0, "net_spin_μB": 1, "structure_in_HSE06": "One O lies 0.70 Å from a 4-fold site of Sb, with 3 Ga at 2.00 to 2.01 Å.", "relaxation_energy_eV": {"HSE06": 0.34, "DD-r²SCAN": 0.3, "HISS": 0.39, "r²SCAN": 0.25}, "phonon_energy_meV": {"HSE06": 10, "DD-r²SCAN": 10, "HISS": 11, "r²SCAN": 9}, "Huang_Rhys_factor": {"HSE06": 34.0, "DD-r²SCAN": 29.0, "HISS": 34.0, "r²SCAN": 26.0}}, {"charge": -1, "net_spin_μB": 0, "structure_in_HSE06": "One O lies 0.89 Å from a 4-fold site of Sb, with 3 Ga at 1.99 to 2.00 Å.", "relaxation_energy_eV": {"HSE06": 0.25, "DD-r²SCAN": 0.21, "HISS": 0.27, "r²SCAN": 0.18}, "phonon_energy_meV": {"HSE06": 11, "DD-r²SCAN": 11, "HISS": 12, "r²SCAN": 10}, "Huang_Rhys_factor": {"HSE06": 23.0, "DD-r²SCAN": 20.0, "HISS": 23.0, "r²SCAN": 18.0}}], "electron_capture": {"reaction": "O_Sb(0) + e⁻ → O_Sb(-1)", "centre": "neutral", "energy_released_eV": {"HSE06": 0.26, "DD-r²SCAN": 0.2, "HISS": 0.36, "r²SCAN": 0.09}, "barrier_on_the_curves_eV": {"HSE06": 0.0, "DD-r²SCAN": 0.0, "HISS": 0.02, "r²SCAN": 0.02}, "Marcus's_barrier_eV": {"HSE06": 0.0, "DD-r²SCAN": 0.0, "HISS": 0.0, "r²SCAN": 0.02}, "emitted_light_eV": {"HISS": 0.09}, "absorbed_light_that_frees_the_carrier_eV": {"HSE06": 0.6, "DD-r²SCAN": 0.5, "HISS": 0.75, "r²SCAN": 0.34}, "direct_multiphonon_cross_section_at_300_K_cm²": {"HSE06": 2.4e-13, "DD-r²SCAN": 1.8e-13, "HISS": 1.9e-13, "r²SCAN": 4.3e-14}, "its_range_among_the_hybrids_in_decades": 0.1, "in_HSE06": {"coupling_eV_per_u½Å": 0.041, "coupling_taken_at": "O_Sb(-1)", "Sommerfeld_factor_at_300_K": 1.0, "coefficient_at_300_K_cm³_per_s": 1.5e-05, "cross_section_cm²": {"150 K": 4.7e-13, "450 K": 1.6e-13}, "its_activation_energy_near_300_K_eV": -0.03}}, "hole_capture": {"reaction": "O_Sb(-1) + h⁺ → O_Sb(0)", "centre": "attractive", "energy_released_eV": {"HSE06": 0.51, "DD-r²SCAN": 0.5, "HISS": 0.72, "r²SCAN": 0.33}, "barrier_rests_on_an_extended_curve_in": "HSE06, DD-r²SCAN, HISS and r²SCAN", "barrier_on_the_curves_eV": {"HSE06": 0.03, "DD-r²SCAN": 0.04, "HISS": 0.08, "r²SCAN": 0.01}, "Marcus's_barrier_eV": {"HSE06": 0.04, "DD-r²SCAN": 0.06, "HISS": 0.11, "r²SCAN": 0.02}, "emitted_light_eV": {"HSE06": 0.17, "DD-r²SCAN": 0.2, "HISS": 0.33, "r²SCAN": 0.08}, "its_width_at_0_K_eV": {"HSE06": 0.13, "DD-r²SCAN": 0.13, "HISS": 0.16}, "absorbed_light_that_frees_the_carrier_eV": {"HSE06": 0.75, "HISS": 0.99}, "direct_multiphonon_cross_section_at_300_K_cm²": {"HSE06": 1.3e-14, "DD-r²SCAN": 7.5e-15, "HISS": 2e-15, "r²SCAN": 2.2e-14}, "its_range_among_the_hybrids_in_decades": 0.8, "in_HSE06": {"coupling_eV_per_u½Å": 0.0049, "coupling_taken_at": "O_Sb(0)", "Sommerfeld_factor_at_300_K": 3.3, "coefficient_at_300_K_cm³_per_s": 2.3e-07, "cross_section_cm²": {"150 K": 1.5e-14, "450 K": 1e-14}, "its_activation_energy_near_300_K_eV": -0.01}}, "agreement_between_methods": {"the_level_lies": {"in the gap's upper half": "HSE06, DD-r²SCAN, HISS and r²SCAN"}, "the_lower_barrier_on_the_curves_is": {"neither, within 0.05 eV or both too high": "HSE06, DD-r²SCAN and r²SCAN", "the electron's": "HISS"}, "the_electron's_capture_is": {"inverted": "HSE06 and HISS", "not inverted": "DD-r²SCAN and r²SCAN"}, "the_hole's_capture_is": {"inverted": "HSE06, DD-r²SCAN, HISS and r²SCAN"}, "range_of_λ_among_the_hybrids_as_percent_of_its_mean": 25}, "atoms_in_HSE06": {"orbital_that_takes_the_carrier": "By Löwdin's projections at x = 0.4 and one k-point, which can make like atoms differ, it has 33% on Ga4 (mostly p), and 18% on the half of the atoms that is furthest from the defect.", "bonds_and_near_distances_that_change_most_Å_from_0_to_-1": ["Sb1–Ga4 2.661 → 2.768", "Sb2–Ga4 2.661 → 2.767", "Sb3–Ga4 2.663 → 2.763", "Sb3–Ga6 2.656 → 2.639", "Ga1–O1 2.004 → 1.987", "Sb2–Ga5 2.657 → 2.644"], "columns": "atom | place at x = 0, in Å from the defect's middle | move to x = 1, in Å | moments at x = 0 and 1, in μB | Bader charges likewise", "nearest_atoms": ["O1 | 0.00 0.00 0.00 | 0.12 0.09 0.12 | 0.04 0.00 | -1.32 -1.33", "Ga1 | 0.94 -1.50 0.94 | 0.02 0.00 0.02 | 0.03 0.00 | 0.81 0.81", "Ga2 | 0.93 0.94 -1.51 | 0.00 -0.01 0.00 | 0.03 0.00 | 0.80 0.80", "Ga3 | -1.51 0.94 0.93 | 0.00 -0.01 0.00 | 0.03 0.00 | 0.80 0.80", "Ga4 | -1.92 -1.90 -1.92 | 0.28 0.30 0.28 | 0.35 0.00 | 0.33 0.26", "Sb1 | -0.44 -3.47 -3.49 | -0.09 0.07 0.06 | 0.06 0.00 | -0.45 -0.44", "Sb2 | -3.49 -3.47 -0.44 | 0.06 0.07 -0.09 | 0.06 0.00 | -0.45 -0.44", "Sb3 | -3.49 -0.43 -3.49 | 0.05 -0.09 0.05 | 0.06 0.00 | -0.45 -0.45", "Ga5 | -5.02 -5.01 -1.97 | 0.03 0.03 0.02 | 0.02 0.00 | 0.44 0.44", "Ga6 | -5.03 -1.95 -5.03 | 0.02 0.02 0.02 | 0.02 0.00 | 0.45 0.44"]}, "curves_in_HSE06": {"columns": "x | Q in u½Å | the cell's energy in eV above its own minimum, of O_Sb(0) | of O_Sb(-1). Brackets mark a point that the curve leaves out, as one charge's electrons are changing their state there or before it, and a dash one that wasn't obtained.", "points": ["-2.41 | -12.32 | 1.308 | –", "-1.81 | -9.24 | 0.620 | (1.110)", "-1.21 | -6.16 | 0.243 | (0.695)", "-0.60 | -3.08 | 0.082 | 0.458", "0.00 | 0.00 | 0.000 | 0.241", "0.20 | 1.02 | 0.013 | 0.169", "0.40 | 2.04 | 0.052 | 0.103", "0.60 | 3.06 | 0.119 | 0.049", "0.80 | 4.09 | 0.214 | 0.013", "1.00 | 5.11 | 0.332 | 0.000", "1.60 | 8.19 | (0.661) | 0.138", "2.21 | 11.27 | – | 0.566", "2.81 | 14.35 | – | 1.244", "3.41 | 17.43 | – | 2.109"]}, "host_crystal": {"primitive_cell_Å": ["3.0663 -3.0663 0.0000", "-3.0662 0.0000 -3.0659", "3.0663 3.0663 0.0000"], "supercell_matrix": [[3, 6, 3], [3, 0, 3], [3, 0, -3]], "nearest_image_Å": 18.4, "means_over_directions_in_HSE06": {"optical_permittivity": 13.98, "static_permittivity": 15.2, "mean_longitudinal_optical_phonon_meV": 29}, "masses_of_one_band_and_valley_in_HSE06": {"electron": {"density_of_states": 0.035, "harmonic_mean": 0.035}, "hole": {"density_of_states": 0.45, "harmonic_mean": 0.082}}}, "notes_on_the_results": {"notes_with_values_in_HSE06_unless_they_name_another_method": ["O_Sb(0) is never the lowest charge (a negative U), by at least 0.15 eV: +1 and -1 are equal at 0.38 eV from the valence band's edge.", "This O_Sb(-1) lies 0.28 eV above the lowest that was found at that charge, and so is metastable. The level between the two charges' lowest states is at 0.23 eV from the valence band's edge.", "In this host bonds that should be equal can come out slightly unequal. "]}, "run_times": ["HSE06 relaxation and search for lower electronic states in our DFT code, 4 runs (216 atoms): 59 to 82 s each on one H100.", "HSE06 in our DFT code: both charges' relaxations, the points of both curves, and the searches for lower electronic states (216 atoms): 609 s on one H100.", "HSE06 relaxation of the perfect supercell, and band edges in the primitive cell, in our DFT code (216 atoms): 20 s on one H100.", "HSE06 electron–phonon couplings with the band edges in our DFT code (216 atoms): 723 s on one H100.", "DD-r²SCAN in our DFT code: both charges' relaxations, the points of both curves, and the searches for lower electronic states (216 atoms): 714 s on one H100.", "DD-r²SCAN relaxation of the perfect supercell, and band edges in the primitive cell, in our DFT code (216 atoms): 26 s on one H100.", "HISS in our DFT code: both charges' relaxations, the points of both curves, and the searches for lower electronic states (216 atoms): 869 s on one H100.", "HISS relaxation of the perfect supercell, and band edges in the primitive cell, in our DFT code (216 atoms): 45 s on one H100.", "r²SCAN in our DFT code: both charges' relaxations, the points of both curves, and the searches for lower electronic states (216 atoms): 4,589 s on 32 vCPUs (AMD EPYC 9755).", "r²SCAN relaxation of the perfect supercell, and band edges in the primitive cell, in our DFT code (216 atoms): 125 s on 32 vCPUs (AMD EPYC 9755)."]}